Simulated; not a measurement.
{"formula": "TaVPdAu", "space_group": "P4mm", "property": "electric field gradients and quadrupole couplings", "method": {"name": "r²SCAN", "program": "our DFT code", "known_error": "These runs use our DFT code's usual PAW data, as the ground state did."}, "notes": ["The gradients are for atoms at rest. Vzz is the tensor's principal value of largest size. A coupling is the size of eQVzz/h, for the isotope's tabulated quadrupole moment Q (Stone, IAEA, INDC(NDS)-0833, 2021).", "Spin–orbit coupling is left out, which can move the gradients at and beside Ta and Au. In our tests it moved some heavy elements' by next to nothing, and Bi's in Bi₂Se₃ by over half.", "The remaining notes are on the crystal's structure and ground state.", "r²SCAN can give a metal moments that are too large, or that the real one lacks, and can choose the wrong order."], "caution": "Some of these results are doubtful; see the notes after them.", "values": {"sites": {"Ta": {"Vzz_1e21_V_per_m2": 9.68, "asymmetry": 0.01, "isotope": "181Ta", "quadrupole_coupling_size_MHz": 742, "highest_NQR_line_MHz": 159}, "V": {"Vzz_1e21_V_per_m2": 1.68, "asymmetry": 0.1, "isotope": "51V", "quadrupole_coupling_size_MHz": 2.12, "highest_NQR_line_MHz": 0.453}, "Pd": {"Vzz_1e21_V_per_m2": -7.26, "asymmetry": 0.05, "isotope": "105Pd", "quadrupole_coupling_size_MHz": 116, "highest_NQR_line_MHz": 34.8}, "Au": {"Vzz_1e21_V_per_m2": -15.5, "asymmetry": 0.11, "Vzz_axis": "along c (towards a neighbouring Ta)", "isotope": "197Au", "quadrupole_coupling_size_MHz": 205, "highest_NQR_line_MHz": 103}}}, "structure": {"cell": {"a": 3.277, "c": 5.987}, "sites": [["Ta", "1a", 0, 0, 0], ["V", "1b", 0.5, 0.5, 0.2587], ["Pd", "1b", 0.5, 0.5, 0.7642], ["Au", "1a", 0, 0, 0.4959]], "relaxed_in": "r²SCAN", "starting_structure": "a calculated one from the Alexandria database"}, "ground_state": {"method": "r²SCAN", "program": "our DFT code", "energy_above_hull_meV_per_atom": 28, "magnetic_order": "antiferromagnetic"}, "notes_on_the_results": {"notes": ["By Löwdin's projections in our DFT code, Au's d orbitals hold 9.61 electrons, and dxy + dx²−y² − (dxz + dyz)/2 − dz² is +0.06, with z along the axis of Vzz. These counts move charge from anions to cations, so they compare only between sites with like neighbours, and to about 0.03 electron. A positive imbalance makes Vzz more positive, but uneven p orbitals, which aren't counted, often outweigh it.", "The gradient at Pd is what is left of large parts that cancel. In our repeats of gradients over 0.3 × 10²¹ V/m² that passed our other checks, our DFT code's and VASP's sizes differed by over a quarter at 3 of 36 sites of Pd.", "The gradient at Au is less sure than the known error says. Those of linear gold(I) were 11 to 38% too small, and those of square-planar gold(III) up to 1.9 mm/s off, most of all where the measured one is near zero.", "At Ta, V and Pd, a coarser mesh of k-points may change the gradient by up to a quarter, or by 0.04 × 10²¹ V/m² where it is small.", "The gradients are those of the magnetic state, whose order, uneven filling of the orbitals or slight distortion can give a site a gradient or an asymmetry that the structure's symmetry forbids. Where it makes a site's atoms differ, the largest is given. Vzz runs from −15.5 to −12.2 at Au and from +8.39 to +9.68 at Ta. An NQR line leaves out the hyperfine field of that order, which would split it.", "The remaining notes are on the crystal's structure and ground state.", "A non-collinear magnetic order, of which none was calculated, is likely to be lower.", "In its magnetic order, a distortion strains the crystal by up to 1.1% and shifts atoms by up to 0.02 Å, which is averaged out in the structure that is given."]}, "run_times": {"this_property": ["Our DFT code, r²SCAN single point with electric field gradients (16 atoms, 720 k-points, spin-polarised): 3.9 min on 16 vCPUs (Intel Xeon).", "Our DFT code, r²SCAN single point with electric field gradients on a coarser k-mesh as a check (16 atoms, 360 k-points, spin-polarised): 2.7 min on 16 vCPUs (Intel Xeon).", "Our DFT code, r²SCAN single point (16 atoms, 864 k-points, spin-polarised): 4.1 min on 16 vCPUs (Intel Xeon).", "Together these used 2.9 vCPU-hours."]}}